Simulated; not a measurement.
{"formula": "RbNa(O2)2", "space_group": "P-1", "property": "Bader charges", "method": {"name": "r²SCAN, with Bader's analysis of the density", "program": "our DFT code", "known_error": "In our tests on over 100 crystals, our DFT code's and VASP's mean charges of an element differed by 0.01 e in the median, and by about 0.3 e at most, in perchlorates, where our DFT code's match a calculation with all the electrons."}, "notes": ["A Bader charge is not an oxidation state: in a salt it's usually smaller, and in an alloy it also counts how the atoms share the space.", "Our own script averages the atoms' charges, and gives any maximum of the density on a bond between two like atoms of a non-metal or metalloid to those atoms.", "The remaining notes are on the crystal's structure and ground state.", "Where the moments lie on non-metals, the gap in r²SCAN can be far narrower than a hybrid functional's.", "r²SCAN can choose the wrong magnetic order, or give one to a crystal that really has none."], "caution": "The crystal's structure or ground state is in some doubt; see the notes after the results.", "structure": {"cell": {"a": 4.361, "b": 6.748, "c": 7.326, "alpha": 101.63, "beta": 98.33, "gamma": 101.19}, "sites": [["Rb", "2i", 0.2411, 0.2463, 0.4564], ["Na", "2i", 0.1957, 0.7749, 0.0533], ["O", "2i", 0.1257, 0.5875, 0.2967], ["O", "2i", 0.2222, 0.0432, 0.8629], ["O", "2i", 0.2543, 0.4753, 0.1694], ["O", "2i", 0.375, 0.9898, 0.7222]], "relaxed_in": "r²SCAN", "starting_structure": "a calculated one from the Alexandria database"}, "values": {"mean_charges_e": {"Rb": 0.88, "Na": 0.91, "O": -0.45}, "mean_basin_volumes_Å3": {"Rb": 24.8, "Na": 8.9, "O": 16.8}}, "ground_state": {"method": "r²SCAN", "program": "our DFT code", "energy_above_hull_meV_per_atom": 37, "magnetic_order": "ferromagnetic", "kind_of_order_is_decided_in_this_method": false}, "notes_on_the_results": {"notes": ["The remaining notes are on the crystal's structure and ground state.", "The crystal's relaxation began in space group C2/m with 6 atoms in the primitive cell, and didn't keep that symmetry.", "The magnetic order is undecided, since the lowest states are too close to rank with confidence.", "The gap depends on the order: in r²SCAN and on the same k-points, another state, with opposed spins and no net moment, has a gap that is 0.26 eV wider."]}, "run_times": {"this_property": ["Our DFT code, r²SCAN single point with Bader charges (24 atoms, 320 k-points, spin-polarised): 6.0 min on 16 vCPUs (Intel Xeon)."]}}